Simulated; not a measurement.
{"formula": "Ag2Al3", "space_group": "P1", "property": "orbital make-up of the electronic states", "method": {"name": "r²SCAN, with Löwdin's projections of the states", "program": "our DFT code", "known_error": "In our tests on 61 crystals, our DFT code and VASP agreed within 0.05 eV on a centre and 1 point on a share nine times in ten, but another choice of orbitals often changes a share by 10 to 60% of itself, and typically moves a centre by 0.1 eV, or by 0.3 for an early metal's d and 0.7 for a metal's p."}, "notes": ["Our DFT code projects the states on free atoms' orbitals, made orthogonal by Löwdin's method, and our own script averages over energy, so counts and shares are approximate.", "A shell's centre is the mean energy of the middle 80% of its filled states, over all its element's atoms, and its marks are the means around their 10% and 90% points. Its count includes its share of the bonds, so a formally empty shell has one too.", "Energies are from the Fermi level, and states are counted down to −12 eV, or −17 for Al 3p. A shell may have gaps between its marks, so its centre is a mean and needn't be a level. Weight in a distant band can pull a mark far out, and the centre too.", "Densities of states are of both spins, and are converged to about 5%, except beside narrow peaks and in dips. Those at the Fermi level are averaged over about 0.1 eV, so beside a steep edge they take in its tail."], "caution": "Some of these results are doubtful; see the notes after them.", "structure": {"cell": {"a": 4.903, "b": 4.926, "c": 7.57, "alpha": 84.26, "beta": 71.27, "gamma": 71.39}, "sites": [["Ag", "1a", 0, 0, 0], ["Ag", "1a", 0.1021, 0.4996, 0.7969], ["Ag", "1a", 0.3936, 0.0003, 0.2133], ["Ag", "1a", 0.8907, 0.5001, 0.2187], ["Al", "1a", 0.1964, -0.0001, 0.6076], ["Al", "1a", 0.2976, 0.5, 0.4051], ["Al", "1a", 0.4963, 0.5001, 0.0078], ["Al", "1a", 0.5977, -0.0003, 0.8058], ["Al", "1a", 0.6949, 0.5, 0.6105], ["Al", "1a", 0.7964, 1.0003, 0.4076]], "relaxed_in": "r²SCAN", "starting_structure": "a calculated one from the Alexandria database"}, "values": {"filled_shells": {"Ag 4d": {"electrons_per_atom": 9.7, "centre_eV": -5.81, "lower_mark_eV": -7.0, "upper_mark_eV": -4.4}, "Al 3p": {"electrons_per_atom": 2.3, "centre_eV": -4.32, "lower_mark_eV": -8.4, "upper_mark_eV": -0.9}}, "states_at_the_fermi_level_per_eV_per_atom": 0.32, "mean_states_per_eV_per_atom_in_ranges_from_the_fermi_level": {"−1.5 to 0 eV": 0.3, "−0.3 to 0 eV": 0.32, "0 to 0.3 eV": 0.32, "0 to 1.5 eV": 0.33}, "shares_at_the_fermi_level_percent": {"Al 3p": 50, "Ag 4d": 8, "the rest": 41}, "states_at_the_fermi_level_per_eV_per_atom_of_its_element": {"Ag 4d": 0.067, "Al 3p": 0.27}}, "ground_state": {"method": "r²SCAN", "program": "our DFT code", "energy_above_hull_meV_per_atom": 48, "magnetic_order": "none"}, "notes_on_the_results": {"notes": ["Within 1.5 eV of the Fermi level the density of states, per eV and atom and averaged over about 0.1 eV, is highest (0.36) at the upper end of that range. Within 1.5 eV of the Fermi level it is lowest (0.27) at −1.25 eV.", "The rest of the states lies in shells that aren't named, such as most elements' outer s, or in no orbital, as between the atoms. At the Fermi level it is so large that the named shells are a poor description. Most metals' empty p shells aren't projected on, so their neighbours' counts and shares take in part of that weight.", "The remaining notes are on the crystal's structure and ground state.", "The crystal's structure is within 0.1 Å of space group C2.", "Another structure of this formula, one from Alexandria in space group Immm, lies 25 meV per atom below the crystal."]}, "run_times": {"this_property": ["Our DFT code, r²SCAN single point with density of states (10 atoms, 320 k-points, 1,890-point k-mesh for the density of states): 73 s on 16 vCPUs (Intel Xeon)."]}}